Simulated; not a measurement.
{"title": "Selective deposition: AlMe₃ [trimethylaluminium] on a layer of the inhibitor aniline on bare W(110)", "layer": {"each_molecule_binds_by": "aniline → C₆H₆N* + ½ H₂", "molecules_in_the_full_cell": 4, "molecules_per_nm2": 2.7, "note": "The layer is taken as given here, whether or not it would form and last at a process's temperature."}, "notation": "A star marks what is bound to the surface, and an inhibitor's group is written as its formula in square brackets.", "series": [{"series": "Selective deposition: AlMe₃ [trimethylaluminium] on a layer of aniline on each surface", "what_changes": "the surface"}, {"series": "Selective deposition: each precursor on a layer of aniline on bare W(110)", "what_changes": "the precursor"}, {"series": "Selective deposition: AlMe₃ [trimethylaluminium] on a layer of each inhibitor on bare W(110)", "what_changes": "the inhibitor"}], "method": {"slab": "The slab was cut from the bulk crystal, with 4 atomic layers. The lowest 2 are held at the bulk's places. Its pattern was then repeated in a wider cell. Learned potentials proposed the layer's packing. For this record DFT relaxed all but the 42 held atoms of the slab's 136 (W₈₄C₂₄H₂₄N₄), in a periodic cell of 12.94 by 12.94 Å at 118° (1.48 nm²) that is 27.5 Å high. Those atoms and that height are the full layer's.", "dft": "Plane-wave PAW DFT, with a cutoff of 510 eV (around which the plane waves fade out), a 2×2 mesh of k-points shifted from Γ by 0.5 and 0.5 of a step, Gaussian smearing of 0.2 eV and a dipole correction. Each gas is one molecule in a box, at the same cutoff. Structures were converged on r²SCAN+rVV10's own forces, to 0.05 eV/Å, or at worst 0.1, unless a doubt says otherwise, by our optimiser, in which a learned potential only chooses the next point. Each energy is then a single point with a search for lower electronic states, magnetic ones included. The values in optB88-vdW and rev-vdW-DF2 are such single points on r²SCAN+rVV10's structures, and not those methods' own minima or saddles.", "search": "The structures were proposed by the potential PET-MAD (PET-MAD-S 1.6, learned from r²SCAN without spin), with D3(BJ) added. For binding, the whole precursor was dropped on the layer from up to 32 starts, and the lowest were briefly annealed with the layer. A reaction's own start counts as bound too, unless the potential's way in to it has a hump that would hinder it. A lower start behind such a hump is noted, or listed as a reaction if it binds by over 1.8 eV. Each search's energies count from the lowest, in DFT, of a few forms of the layer alone, among them any lower one that it had itself made. These reactions were searched, unless a note says otherwise: the sort that is fastest on the clean face and up to two others, at the roomiest places that the layer leaves, and the likeliest of a few sorts of attack on the inhibitor. For each, the precursor was lowered into the layer from up to 32 starts, held with its bonds half made, and annealed. The lowest structures were climbed to saddles, or scanned along those bonds. Where the top was low, the precursor was also drawn back out by stages, to look for a higher point on its way in. DFT then converged the best path's top and its products, but didn't follow the path between them. A saddle has a negative curvature in DFT along the reacting bonds, and may have soft unstable motions besides. Where none was reached, the top is a structure that springs held, without the springs' energy, which can lie above or below the true saddle. Where the way in has a top too, the values are for the one whose free energy at 500 K is estimated to be higher, and each rate takes whichever is higher by its own method and temperature. A second learned potential also annealed some of the best structures, and its structure is used where DFT found that clearly lower. A lower pose or path, or another reaction altogether, may exist.", "states": "All of these are r²SCAN+rVV10's, unless a key names another method. An atom's number is its place in the cell, and a bonded neighbour is any atom within about 1.3 times the sum of the covalent radii, which at a saddle can be a mere contact. Energies count from the surface before the step, with any arriving gas far away. Bader's charges are left out where their basins were doubtful, and on a slab with covalent bonds between like atoms, where their signs can mislead. Löwdin's are on another scale, and are too positive by the electrons that their orbitals miss, as their mean shows. The dipole is the whole cell's, and is positive where its positive end is on top. The room above a site is the mean distance to the inhibitors' nearest heavy atom from points 1.5, 3 and 4.5 Å above it, each counted up to 6 Å. Positions are those of the precursor and the atoms that hold it, with the vacuum along +z.", "rates": "Rates are by transition-state theory, from each named method's energies on r²SCAN+rVV10's structures, with a value for each temperature. The spread is the range of the methods' logarithms. rev-vdW-DF2 and optB88-vdW are close kin, so their agreement shows little. Gases are ideal, with their translation, rigid rotation, symmetry number and spin. Estimated vibrations come from a rule of ours, which turns a gas's rigid motions into soft vibrations and is fitted to calculated ones, so their prefactors are only typical ones. On 919 calculated states, most of them outside that fit, it misses the free energy's thermal part by 12% on average (about 13-fold in a rate at 280 °C), and by far more with bulky ligands, so it's shifted to match a like calculated state where there is one. For a bulky precursor that is bonded or reacting on an insulator's layer, that shift instead comes from fits of ours to how tightly its structure is held, made on about 4,000 calculated states. With each face left out in turn, they miss those states' thermal part by 5% on average (about threefold in a rate at 250 °C). They're less sure in the most crowded states, and at a top that is no saddle. On a conductor's layer the same fits are used, and are less sure, since they were made on insulators. They're corrected there by half of their mean miss on the clean face, for that precursor or else for others. Every site is taken to cover 0.2 nm², to match the calculated one, to ignore its neighbours and to trap each molecule that strikes it while it's empty. Desorption follows from that by detailed balance. “At once” marks a constant over kT/h, about 10¹³ s⁻¹, where this theory fails and no spread is given. A reaction's rate is how fast an unreacted site is converted for good, if that were its only reaction. A product can fall back until its by-product leaves, or until a further step uses it up, which is assumed to take a second. Only the time that a site spends unreacted is counted, so a rate can exceed that step's. An H atom that splits off an arriving molecule on a metal is assumed not to return. The rate includes the wait for a molecule, so it can't exceed the collisions, and methods that all reach that limit may still differ on the barrier. Tunnelling, other conformers and a weakly bound molecule's free gliding are left out, so the spread isn't the whole error. These are single steps on an ideal face, and not rates of growth."}, "known_errors": ["This method's transition states missed our check against measurements: r²SCAN+rVV10 put 18 of 19, mostly of small molecules on silicon and metals, lower against the gas than experiments do, and was off by 0.38 eV on average (76% of their mean size, or 3.7 decades in a rate at 250 °C), and rev-vdW-DF2 by 0.30 eV (59%). A second check judged r²SCAN+rVV10's mean errors by pass marks that we fixed beforehand. Its measurements are mostly of small molecules, and its desorptions mostly of weakly bound ones, near 200 K. The 55 free-energy barriers to desorption from metals were 22% off, mostly too high, which passes, but is no better than guessing one value for all (rev-vdW-DF2 was 30% off, mostly too low, and misses). Without Au and Ag r²SCAN+rVV10's error is 32%, which would miss. The 31 on bare oxides and graphite were 18% off, which passes (rev-vdW-DF2 was 29% off, and misses). The 20 prefactors of desorption were 1.5 decades off, mostly too high, which only just passes, but is no better than guessing one value for all. The 16 free-energy barriers to a first reaction on metals were 26% off, mostly too low, which misses (rev-vdW-DF2 was 26% off, mostly too low, and misses). The 14 free-energy barriers to a layer's decomposition on metals were 51% off, mostly too high, which misses, and is no better than guessing one value for all (rev-vdW-DF2 was 50% off, and misses). The worst was four times too high, in a perfect layer that left its fragments no free site, and 3 more layers gave no value. The 10 chances that a precursor reacts at a collision were 4.2 decades off, too high in 8, which misses, and is no better than guessing one value for all (rev-vdW-DF2 was 4.0 decades off, too high in 8, and misses). About half of those references are our estimates from the dose that saturates a face, whereas the calculation is for its best site. The 12 chances that H₂ or CH₄ reacts at a collision with a metal were 1.6 decades off, too high in 12, which passes (rev-vdW-DF2 was 1.0 decades off, too high in 10, and passes). The 43 full layers' densities were 27% off, which misses. On metals the outcome was right for 42 of 43 molecules that react on heating, and 18 of 27 that leave whole, which misses. Another 5 of its slowest cases hadn't ended. No rate was checked for a precursor of Mo, Ru or Hf, on a native oxide, or for any precursor on a layer.", "The layer is one packing in a small periodic cell, on an ideal slab, and a missing molecule repeats in every cell. A real layer has a range of gaps, and boundaries and dirt, and can spread aside to make room. A co-reactant can also change it, as by hydrolysing a silane's remaining ligands. So these numbers don't say whether a real film grows. No barrier in a layer has been checked against a measurement.", "Forty cases on layers were searched again, from another seed and with twice the effort. In r²SCAN+rVV10, 76 bound states moved by 0.06 eV on average (5% of the binding), and three were lower by 0.2 to 0.9 eV. 126 reactions' tops moved by 0.15 eV (13% of their mean distance from the gas's level): 12 were lower by 0.2 to 1.3 eV, and 14 higher by 0.2 to 1.0. So the fastest rate at 250 °C moved over a hundredfold on 17 of 75 faces. Both searches share their potentials and their rules for sites, and can miss the same path.", "Outside the rates, energies are electronic ones, extrapolated to no smearing, with no zero-point, thermal or entropy terms and no spin–orbit coupling. They hold for this slab and coverage, and the slab's size wasn't varied for this case.", "These are calculated steps on ideal slabs, and no forecast of whether or where a film grows, even where the methods agree. A rule that we built on such steps called 22 of 50 published cases of selective deposition rightly (44%), where always saying “no selectivity” gets 25."], "on_the_full_layer": {"the_layer_alone": {"room_above_the_roomiest_site_Å": 2.6, "work_function_eV": 3.13, "dipole_e_Å": 1.58}, "binding": {"value": {"quantity": "adsorption energy of the whole precursor, which is negative where it binds", "eV": {"r²SCAN+rVV10": -1.16, "optB88-vdW": -1.1, "rev-vdW-DF2": -0.93}, "agreement": "The slab's 3 methods with dispersion agree on the sign, and span 0.23 eV, or 20% of r²SCAN+rVV10's value."}, "held_by": "bonding of its Al to an inhibitor's N", "shortest_distances_Å": {"its Al to an inhibitor's N": 2.08}, "height_of_its_Al_above_the_undisturbed_layer's_highest_heavy_atom_Å": -0.4, "bader_charge_of_the_bound_molecule_e": 0.01}, "reactions": [{"sort": "scission of its Al–Me bond", "equation": "AlMe₃ → AlMe₂* + Me*"}, {"sort": "scission of one of its C–H bonds", "equation": "AlMe₃ → C₃H₈Al* + H*, by C–H scission", "outcome": "DFT converged a saddle, which in the learned potential leads from the whole precursor to the products.", "doubts": ["Some of these results are doubtful; see the notes after them."], "values": [{"quantity": "energy of the saddle, from the layer and the gas apart", "eV": {"r²SCAN+rVV10": 0.31, "optB88-vdW": 0.41, "rev-vdW-DF2": 0.43}, "agreement": "The slab's 3 methods with dispersion agree on the sign, and span 0.12 eV, or 39% of r²SCAN+rVV10's value."}, {"quantity": "barrier, from the bound precursor to the saddle", "eV": {"r²SCAN+rVV10": 1.47, "optB88-vdW": 1.5, "rev-vdW-DF2": 1.36}, "agreement": "The slab's 3 methods with dispersion span 0.14 eV, or 10% of r²SCAN+rVV10's value."}, {"quantity": "that top less the same reaction's on the clean face, each from its own reactants apart, in its own cell and at its own best site, which needn't be the same one", "eV": {"r²SCAN+rVV10": 2.12, "optB88-vdW": 1.62, "rev-vdW-DF2": 1.84}, "agreement": "The slab's 3 methods with dispersion agree on the sign, and span 0.50 eV, or 24% of r²SCAN+rVV10's value."}, {"quantity": "reaction energy with all the products on the surface, from the layer and the gas apart", "eV": {"r²SCAN+rVV10": -0.86, "optB88-vdW": -0.66, "rev-vdW-DF2": -0.63}, "agreement": "The slab's 3 methods with dispersion agree on the sign, and span 0.23 eV, or 27% of r²SCAN+rVV10's value."}], "states": [{"state": "the reaction's top", "energy_eV": 0.31, "lengths_Å": {"C138–H140": 1.45, "H140–W82": 2.25, "C138–W66": 2.44}, "height_of_its_Al_above_the_undisturbed_layer's_highest_heavy_atom_Å": -0.8, "bonded_neighbours_Å": {"W66": "H140 1.87, C138 2.44, 10 W at 2.70 to 3.23", "W82": "10 W at 2.59 to 3.15", "C138": "H141 1.10, H139 1.13, Al137 2.05, W78 2.42, W66 2.44", "H140": "W66 1.87"}, "bader_charges_e": {"W66": 0.34, "W82": 0.02, "C138": -0.95, "H140": -0.12}, "work_function_eV": 3.24, "dipole_e_Å": 1.48}, {"state": "the products on the surface", "energy_eV": -0.86, "lengths_Å": {"C138–H140": 2.93, "H140–W82": 1.91, "C138–W66": 2.31}, "height_of_its_Al_above_the_undisturbed_layer's_highest_heavy_atom_Å": -1.0, "bonded_neighbours_Å": {"W66": "H140 1.99, C138 2.31, 10 W at 2.73 to 3.25", "W82": "H140 1.91, 10 W at 2.59 to 3.17", "C138": "H141 1.11, H139 1.15, Al137 2.07, W78 2.29, W66 2.31", "H140": "W82 1.91, W66 1.99, W65 2.03"}, "bader_charges_e": {"W66": 0.52, "W82": 0.13, "C138": -1.1, "H140": -0.49}, "work_function_eV": 3.3, "dipole_e_Å": 1.43}], "notes_on_the_results": {"doubts": ["The search moved inhibitors by up to 1.6 Å across the face, and the energies include that. No barrier to those moves was calculated, so the layer may block more than this shows."]}}, {"sort": "an attack at the inhibitor's own N–H", "equation": "[C₆H₅N]H* + AlMe₃ → [C₆H₅N]AlMe₂* + CH₄"}], "rates": {"celsius": [150, 250, 350], "gas_pressure_Pa": 10, "log10_collisions_with_a_site_per_second": [4.5, 4.4, 4.4], "the_whole_molecule": {"vibrations": "estimated", "entropy_of_adsorption_J_per_mol_K_at_250_C_and_1_bar": -213, "desorption": {"log10_prefactor_per_second_at_250_C": 19.3, "arrhenius_activation_energy_eV_at_250_C": {"r²SCAN+rVV10": 1.09, "rev-vdW-DF2": 0.86, "optB88-vdW": 1.03}, "log10_rate_constant_per_second": {"r²SCAN+rVV10": [6.3, 8.8, 10.5], "rev-vdW-DF2": [9.1, 11.1, 12.4], "optB88-vdW": [7.1, 9.4, 11.0], "spread": [2.8, 2.3, 1.9]}}, "log10_share_of_sites_taken_if_it_did_not_react": {"r²SCAN+rVV10": [-1.9, -4.4, -6.1], "rev-vdW-DF2": [-4.6, -6.6, -8.0], "optB88-vdW": [-2.6, -5.0, -6.6], "spread": [2.7, 2.2, 1.9]}}, "reactions": [{"equation": "AlMe₃ → AlMe₂* + Me*"}, {"equation": "AlMe₃ → C₃H₈Al* + H*, by C–H scission", "note": "By r²SCAN+rVV10 at 250 °C its H could return within a second, so its rate holds only if that H is carried off.", "vibrations": "estimated", "over_its_transition_state_from_the_bound_molecule": {"log10_prefactor_per_second_at_250_C": 12.0, "log10_rate_constant_per_second": {"r²SCAN+rVV10": [-4.0, -0.9, 1.2], "rev-vdW-DF2": [-2.7, 0.1, 2.0], "optB88-vdW": [-4.4, -1.3, 0.9], "spread": [1.7, 1.4, 1.1]}}, "log10_rate_per_site_per_second_if_it_were_the_only_reaction": {"r²SCAN+rVV10": [-5.8, -5.3, -5.0], "rev-vdW-DF2": [-7.3, -6.5, -6.0], "optB88-vdW": [-7.0, -6.3, -5.7], "spread": [1.5, 1.2, 1.0]}}, {"equation": "[C₆H₅N]H* + AlMe₃ → [C₆H₅N]AlMe₂* + CH₄, where the inhibitor's group is in square brackets", "vibrations": "estimated", "over_its_transition_state_from_the_bound_molecule": {"log10_prefactor_per_second_at_250_C": 12.4, "arrhenius_activation_energy_eV_at_250_C": {"r²SCAN+rVV10": 1.06, "rev-vdW-DF2": 1.02, "optB88-vdW": 1.09}, "log10_rate_constant_per_second": {"r²SCAN+rVV10": [-0.2, 2.2, 3.8], "rev-vdW-DF2": [0.2, 2.5, 4.1], "optB88-vdW": [-0.6, 1.9, 3.6], "spread": [0.8, 0.6, 0.5]}}, "log10_reverse_rate_constant_per_second": {"r²SCAN+rVV10": [-2.3, 0.4, 2.2], "rev-vdW-DF2": [-3.0, -0.2, 1.7], "optB88-vdW": [-3.9, -0.9, 1.2], "spread": [1.6, 1.3, 1.0]}, "desorption_of_its_by_product": "at once", "log10_chance_that_a_colliding_molecule_reacts_before_it_leaves": {"r²SCAN+rVV10": [-6.5, -6.6, -6.7], "rev-vdW-DF2": [-8.9, -8.5, -8.3], "optB88-vdW": [-7.7, -7.5, -7.4], "spread": [2.4, 1.9, 1.6]}, "log10_rate_per_site_per_second_if_it_were_the_only_reaction": {"r²SCAN+rVV10": [-2.1, -2.2, -2.3], "rev-vdW-DF2": [-4.4, -4.1, -3.9], "optB88-vdW": [-3.2, -3.1, -3.0], "spread": [2.3, 1.9, 1.6]}}]}}, "on_the_layer_with_one_molecule_missing": {"the_layer_alone": {"room_above_the_roomiest_site_Å": 4.0, "loewdin_charges_e": {"mean of all atoms": 0.1}, "work_function_eV": 3.25, "dipole_e_Å": 1.47}, "binding": {"value": {"quantity": "adsorption energy of the whole precursor, which is negative where it binds", "eV": {"r²SCAN+rVV10": -2.08, "optB88-vdW": -1.72, "rev-vdW-DF2": -1.74}, "agreement": "The slab's 3 methods with dispersion agree on the sign, and span 0.36 eV, or 17% of r²SCAN+rVV10's value."}, "held_by": "bonding of its Al to the face's W and bonding of its C to the face's W", "shortest_distances_Å": {"its Al to the face's W": 2.75}, "height_of_its_Al_above_the_undisturbed_layer's_highest_heavy_atom_Å": -0.2, "bader_charge_of_the_bound_molecule_e": -0.06}, "reactions": [{"sort": "scission of its Al–Me bond", "equation": "AlMe₃ → AlMe₂* + Me*", "outcome": "DFT converged a saddle, which in the learned potential leads from the whole precursor to the products. On the way in between the inhibitors, the potential found no hump that lay above both its own top of the reaction and a level 1.1 eV under the gas.", "values": [{"quantity": "energy of the saddle, from the layer and the gas apart", "eV": {"r²SCAN+rVV10": -1.97, "optB88-vdW": -1.62, "rev-vdW-DF2": -1.66}, "agreement": "The slab's 3 methods with dispersion agree on the sign, and span 0.35 eV, or 18% of r²SCAN+rVV10's value."}, {"quantity": "barrier, from the bound precursor to the saddle", "eV": {"r²SCAN+rVV10": 0.11, "optB88-vdW": 0.1, "rev-vdW-DF2": 0.09}, "agreement": "The slab's 3 methods with dispersion span 0.02 eV, or 18% of r²SCAN+rVV10's value."}, {"quantity": "reaction energy with all the products on the surface, from the layer and the gas apart", "eV": {"r²SCAN+rVV10": -2.33, "optB88-vdW": -1.84, "rev-vdW-DF2": -1.97}, "agreement": "The slab's 3 methods with dispersion agree on the sign, and span 0.49 eV, or 21% of r²SCAN+rVV10's value."}], "states": [{"state": "the reaction's top", "energy_eV": -1.97, "lengths_Å": {"Al124–C125": 2.44, "Al124–W77": 2.73, "C125–W77": 2.33}, "height_of_its_Al_above_the_undisturbed_layer's_highest_heavy_atom_Å": -0.2, "bonded_neighbours_Å": {"W77": "C125 2.33, 10 W at 2.70 to 3.19, Al124 2.73", "Al124": "C133 1.99, C129 2.02, C125 2.44, W82 2.70, W77 2.73, W78 2.81", "C125": "H127 1.10, H128 1.11, H126 1.11, W77 2.33, Al124 2.44"}, "loewdin_charges_e": {"W77": 0.28, "Al124": 0.38, "C125": -0.76, "mean of all atoms": 0.1}, "work_function_eV": 3.35, "dipole_e_Å": 1.39}, {"state": "the products on the surface", "energy_eV": -2.33, "lengths_Å": {"Al124–C125": 3.68, "Al124–W77": 3.09, "C125–W77": 2.26}, "height_of_its_Al_above_the_undisturbed_layer's_highest_heavy_atom_Å": -0.3, "bonded_neighbours_Å": {"W77": "C125 2.26, 10 W at 2.68 to 3.17, Al124 3.09", "Al124": "C133 2.00, C129 2.02, W82 2.59, W78 2.78, W77 3.09, W66 3.10", "C125": "H128 1.10, H126 1.11, H127 1.13, W77 2.26, W76 2.42, W73 2.49"}, "bader_charges_e": {"W77": 0.21, "Al124": 1.95, "C125": -0.56}, "loewdin_charges_e": {"W77": 0.29, "Al124": 0.22, "C125": -0.74, "mean of all atoms": 0.1}, "work_function_eV": 3.33, "dipole_e_Å": 1.4}], "positions_Å": {"the reaction's top": "W77 10.03 4.34 12.73; W78 9.82 7.15 12.71; W82 12.50 5.52 12.58; Al124 11.04 5.76 14.83; C125 9.52 3.86 14.95; H126 9.32 4.65 15.71; H127 10.21 3.16 15.43; H128 8.55 3.32 14.97; C129 9.99 7.38 15.43; H130 9.36 8.05 14.83; H131 10.75 8.01 15.91; H132 9.35 6.98 16.23; C133 12.07 5.26 16.46; H134 11.52 5.60 17.35; H135 12.24 4.19 16.60; H136 13.04 5.76 16.50"}}], "not_searched": ["No further reaction was searched, since in the learned potential the precursor reacts freely with the face itself."], "rates": {"celsius": [150, 250, 350], "gas_pressure_Pa": 10, "log10_collisions_with_a_site_per_second": [4.5, 4.4, 4.4], "the_whole_molecule": {"vibrations": "estimated", "entropy_of_adsorption_J_per_mol_K_at_250_C_and_1_bar": -228, "desorption": {"log10_prefactor_per_second_at_250_C": 20.1, "arrhenius_activation_energy_eV_at_250_C": {"r²SCAN+rVV10": 2.01, "rev-vdW-DF2": 1.67, "optB88-vdW": 1.65}, "log10_rate_constant_per_second": {"r²SCAN+rVV10": [-3.8, 0.8, 3.9], "rev-vdW-DF2": [0.2, 4.1, 6.6], "optB88-vdW": [0.5, 4.2, 6.8], "spread": [4.3, 3.4, 2.9]}}, "log10_share_of_sites_taken_if_it_did_not_react": {"r²SCAN+rVV10": [0.0, 0.0, -0.1], "rev-vdW-DF2": [0.0, -0.2, -2.2], "optB88-vdW": [0.0, -0.2, -2.4], "spread": [0.0, 0.2, 2.3]}}, "reactions": [{"equation": "AlMe₃ → AlMe₂* + Me*", "note": "By r²SCAN+rVV10 at 150 °C its product mostly falls back, so its rate rests on the assumed further step, and would be higher if that is quicker, as when its parts move apart on the metal or one of them desorbs.", "vibrations": "estimated", "over_its_transition_state_from_the_bound_molecule": {"log10_prefactor_per_second_at_250_C": 12.7, "arrhenius_activation_energy_eV_at_250_C": {"r²SCAN+rVV10": 0.09, "rev-vdW-DF2": 0.07, "optB88-vdW": 0.08}, "log10_rate_constant_per_second": {"r²SCAN+rVV10": [11.6, 11.8, 12.0], "rev-vdW-DF2": [11.9, 12.0, 12.2], "optB88-vdW": [11.7, 11.9, 12.0], "spread": [0.3, 0.2, 0.2]}}, "log10_reverse_rate_constant_per_second": {"r²SCAN+rVV10": [8.7, 9.4, 10.0], "rev-vdW-DF2": [9.3, 9.9, 10.4], "optB88-vdW": [10.4, 10.9, 11.2], "spread": [1.7, 1.5, 1.2]}, "log10_rate_of_first_reaching_its_product_per_site_per_second": {"r²SCAN+rVV10": [4.5, 4.4, 4.4], "rev-vdW-DF2": [4.5, 4.4, 4.4], "optB88-vdW": [4.5, 4.4, 4.4], "spread": [0.0, 0.0, 0.0]}, "log10_rate_per_site_per_second": {"r²SCAN+rVV10": [2.9, 2.4, 1.9], "rev-vdW-DF2": [2.6, 2.0, -0.5], "optB88-vdW": [1.3, 0.8, -1.5], "spread": [1.6, 1.6, 3.4]}}]}}, "run_times": ["annealing of the layer with the learned potential PET-MAD and D3(BJ), 2 runs (123 to 136 atoms): 211 to 296 s each on 16 vCPUs (AMD EPYC, Intel Xeon).", "search for the precursor's poses on the layer with the learned potential PET-MAD and D3(BJ), 2 runs (136 to 149 atoms): 529 to 909 s each on 16 vCPUs (AMD EPYC, Intel Xeon).", "search for the precursor's reaction in the layer with the learned potential PET-MAD and D3(BJ), 4 runs (136 to 149 atoms): 2,180 to 3,058 s each on 16 vCPUs (AMD EPYC).", "r²SCAN+rVV10 relaxation of a molecule in the DFT code, with the learned potential PET-MAD choosing the steps, 2 runs (5 to 13 atoms): 17 to 24 s each on 8 vCPUs (AMD EPYC).", "r²SCAN+rVV10 single point of a molecule in the DFT code, with a search for lower electronic states, 2 runs (5 to 13 atoms): 14 to 30 s each on 8 vCPUs (AMD EPYC).", "r²SCAN+rVV10 relaxation, with the learned potential PET-MAD choosing the steps, 12 runs (123 to 149 atoms): 40 to 834 s each on 16 vCPUs (AMD EPYC, Intel Xeon).", "anneals by molecular dynamics, and relaxations with a learned potential, and not DFT, 7 runs (136 to 149 atoms): 45 to 160 s each on one shared H100.", "r²SCAN+rVV10 single point, with a search for lower electronic states, 13 runs (123 to 149 atoms): 584 to 3,028 s each on 16 vCPUs (AMD EPYC, Intel Xeon).", "r²SCAN+rVV10 held relaxation, with the learned potential PET-MAD choosing the steps, 2 runs (149 atoms): 499 to 1,443 s each on 16 vCPUs (Intel Xeon).", "r²SCAN+rVV10 search for a saddle in the DFT code, with the learned potential PET-MAD choosing the steps, 4 runs (136 to 149 atoms): 336 to 1,200 s each on 16 vCPUs (AMD EPYC, Intel Xeon).", "rev-vdW-DF2 single point, with a search for lower electronic states, 13 runs (123 to 149 atoms): 417 to 1,574 s each on 16 vCPUs (AMD EPYC, Intel Xeon).", "optB88-vdW single point, with a search for lower electronic states, 13 runs (123 to 149 atoms): 488 to 1,597 s each on 16 vCPUs (AMD EPYC, Intel Xeon).", "rev-vdW-DF2 single point of a molecule in the DFT code, with a search for lower electronic states, 2 runs (5 to 13 atoms): 11 to 16 s each on 8 vCPUs (AMD EPYC).", "optB88-vdW single point of a molecule in the DFT code, with a search for lower electronic states, 2 runs (5 to 13 atoms): 11 to 21 s each on 8 vCPUs (AMD EPYC)."]}